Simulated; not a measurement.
{"formula": "La2MgRuO6", "space_group": "R-3", "property": "dielectric response", "method": {"name": "r²SCAN finite displacements for the vibrations and the Born charges, by forces and Berry phases, and HSE06 perturbation theory for the electronic permittivity, at 0 K, in its magnetic order", "program": "dft", "known_error": "In our tests of this method on magnetic insulators in which HSE06 gave a value, most of them with a U, the electronic permittivity was typically 5% from the measured one (12 crystals, whose mean errors reached 10%), and the static one typically 7% (15, many measured at room temperature, whose mean errors reached 21%), but no tested crystal had a moment on a 4d or 5d metal."}, "notes": ["Perturbation theory here doesn't take r²SCAN with spin, so the electronic permittivity is HSE06's, on the same structure.", "The indices and the reflectance, at normal incidence, hold well below the gap and above the vibrations, and the polarisability is by Clausius and Mossotti's relation. A single permittivity is a mean over directions, and the single index and the reflectance follow from the mean electronic permittivity. The principal indices are listed lowest first, and the birefringence is their spread.", "Tensors have x along a and y in the plane of a and b, and a Born tensor is that of the atom at its site's listed position, with a row for each direction of the field.", "The listed frequencies are harmonic, at Γ and transverse, with each degenerate set given once. Stability away from Γ wasn't calculated.", "The remaining notes are on the crystal's structure and ground state.", "r²SCAN can choose the wrong magnetic order, or give one to a crystal that really has none."], "caution": "Some of these results are doubtful; see the notes after them.", "structure": {"cell": {"a": 5.667, "c": 13.215}, "sites": [["La", "6c", 0, 0, 0.2521], ["Mg", "3a", 0, 0, 0], ["Ru", "3b", 0, 0, 0.5], ["O", "18f", 0.0034, 0.4265, 0.2484]], "relaxed_in": "r²SCAN", "starting_structure": "a calculated one, made by putting other elements into a structure from the Materials Project or the Crystallography Open Database and relaxing it with the learned potential PET-OMat"}, "values": {"static_permittivity": 26.1, "electronic_permittivity": 4.96, "ionic_permittivity": 21.1, "refractive_index": 2.23, "principal_refractive_indices": [2.206, 2.239, 2.239], "birefringence": 0.033, "reflectance_below_the_gap": 0.145, "electronic_polarisability_Å3_per_formula_unit": 16.6, "static_permittivity_tensor": [[20.2, 0, 0], [0, 20.2, 0], [0, 0, 37.8]], "electronic_permittivity_tensor": [[5.01, 0, 0], [0, 5.01, 0], [0, 0, 4.87]], "born_charges_e": [{"site": "La", "mean": 4.37, "tensor": [[4.48, 0.36, 0], [-0.36, 4.48, 0], [0, 0, 4.16]]}, {"site": "Mg", "mean": 2.61, "tensor": [[2.63, -0.24, 0], [0.24, 2.63, 0], [0, 0, 2.58]]}, {"site": "Ru", "mean": 3.64, "tensor": [[4.08, -0.17, 0], [0.17, 4.08, 0], [0, 0, 2.75]]}, {"site": "O", "mean": -2.5, "tensor": [[-2.28, -0.29, 0.32], [-0.2, -2.94, 0.51], [0.3, 0.74, -2.27]]}], "infrared_active_frequencies_cm-1": [105, 153, 267, 301, 361, 374, 387, 415, 561, 594], "permittivity_that_each_adds": [9.4, 5.1, 0.52, 0.8, 2.31, 0.21, 1.56, 0.05, 0.5, 0.65], "other_optical_frequencies_cm-1": [70, 106, 170, 304, 335, 407, 495, 711], "highest_polar_longitudinal_frequency_cm-1": 708}, "ground_state": {"method": "r²SCAN", "program": "dft", "energy_above_hull_meV_per_atom": 7, "magnetic_order": "ferromagnetic"}, "notes_on_the_results": {"notes": ["Of the 21.1 that the ions add to the mean permittivity, 9.40 comes from the vibration at 105 cm⁻¹ (kinetic energy 43% La, 32% O and 23% Ru), 5.10 from that at 153 cm⁻¹ (38% La, 31% O and 28% Ru) and 2.31 from that at 361 cm⁻¹ (47% Mg, 36% O and 17% Ru). The polar vibrations' mean frequency, weighted by what each adds and taken over inverse squares, is 137 cm⁻¹.", "The lowest optical vibration's kinetic energy is 70% O and 30% La, and the highest one's 100% O.", "Where the gap without exact exchange is narrow or closed, as it is here, HSE06's electronic permittivity can be far off.", "The structure's symmetry forbids piezoelectricity.", "For comparison, the crystal was relaxed again and calculated wholly in PBEsol, with a U of 3.5 eV on Ru. Its volume there is 1.3% smaller. Its gap on the k-mesh is then 1.27 eV. That gives a mean electronic permittivity of 5.92 and a static one of 28.7, with the lowest vibration at 45 cm⁻¹. That relaxation, and any run in PBEsol with phonons or Berry phases, count in this record's times, but not in its values.", "The remaining notes are on the crystal's structure and ground state.", "The crystal lies 7 meV per atom above another structure of this formula, one from our own calculations in space group P2_1/c.", "Without a U, the gap in r²SCAN of a compound with moments on an open d shell can be several times too narrow.", "The ground state leaves out spin–orbit coupling, which is strong on Ru, and can change or remove the moments, and with them the order and any gap."]}, "run_times": {"this_property": ["r²SCAN finite-difference Γ-point phonons with their ground state (10 atoms, 7×7×7 k-mesh, spin-polarised): 2.6 min on 16 vCPUs (AMD EPYC).", "r²SCAN single point with Berry-phase polarisation (10 atoms, 7×7×7 k-mesh, spin-polarised): 14 s on 4 vCPUs (AMD EPYC).", "r²SCAN single point with Berry-phase polarisation, 10 runs (10 atoms, 7×7×7 k-mesh, spin-polarised): 20 to 36 s each on 16 vCPUs, summing to 4.7 min.", "HSE06 single point (10 atoms, 4×4×4 k-mesh, spin-polarised): 20 s on 16 vCPUs (AMD EPYC).", "HSE06 DFPT permittivity and Born charges with their ground state (10 atoms, 4×4×4 k-mesh, further k-points of its own for the field's response, spin-polarised): 1.9 min on 16 vCPUs (AMD EPYC).", "PBEsol+U single point, 5 runs (10 atoms, spin-polarised): from 8 s (80 k-points) to 19 s (7×7×7 k-mesh) on 4 vCPUs (AMD EPYC), summing to 52 s.", "PBEsol+U search for the lowest filling of the orbitals, 2 runs (10 atoms, 3×3×3 k-mesh, spin-polarised, light settings): 5 to 22 s each on 4 vCPUs (AMD EPYC).", "PBEsol+U relaxation (10 atoms, 80 k-points, spin-polarised, 6 steps): 18 s on 4 vCPUs (AMD EPYC).", "PBEsol+U single point with band energies (10 atoms, 7×7×7 k-mesh, bands at 93 k-points, spin-polarised): 10 s on 16 vCPUs (AMD EPYC).", "PBEsol+U single point with band energies, 2 runs (10 atoms, 7×7×7 k-mesh, spin-polarised): 19 s (bands at 15 k-points) and 26 s (bands at 52 k-points) on 4 vCPUs (AMD EPYC).", "PBEsol+U DFPT Γ-point phonons, permittivity and Born charges with their ground state (10 atoms, 6×6×6 k-mesh, further k-points of its own for the field's response, spin-polarised): 66 s on 16 vCPUs (Intel Xeon).", "Together these used 3.0 vCPU-hours."]}}